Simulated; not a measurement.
{"formula": "Mn5Sn", "space_group": "Cmmm", "property": "magnetic ground state among collinear orders", "method": {"name": "r²SCAN", "program": "dft", "known_error": "On metals of V to Ni other than oxides and halides in our tests, it told rightly whether a magnet has a net moment or is an antiferromagnet in 82 of 96, made strong magnets' net moments 14% too large on average, and gave moments to 13 of 22 that have no magnetic order. Its competing phases and elements may have used one too. Put on one zero, their energies agreed within 0.13 meV per atom in nine of ten, but about one magnetic run in fifty ended in another state."}, "notes": ["The moments are spins alone, and a site's is that within a sphere whose radius is about 0.4 of its atom's shortest bond.", "A label such as Mn1 counts that element's sites, in the structure's order.", "The values with spin–orbit coupling rest on a further run, with no atom moved and the spins started along c. All the others leave it out.", "r²SCAN can give a metal moments that are too large, or that the real one lacks, and can choose the wrong order.", "r²SCAN's large moments on Mn made several metals' volumes over 5% too large in our tests."], "caution": "Some of these results are doubtful; see the notes after them.", "structure": {"cell": {"a": 4.06, "b": 11.736, "c": 4.064}, "sites": [["Mn", "2a", 0, 0, 0], ["Mn", "4i", 0, 0.3273, 0], ["Mn", "4j", 0, 0.1759, 0.5], ["Sn", "2c", 0.5, 0, 0.5]], "relaxed_in": "r²SCAN", "starting_structure": "a calculated one from the Alexandria database"}, "values": {"magnetic_order": "antiferromagnetic", "kind_of_order_is_decided_in_this_method": true, "net_moment_μB_per_formula_unit": 0.0, "site_moments_μB": {"Mn1": [4.06, -4.06], "Mn2": [3.82, -3.82], "Mn3": [3.83, -3.83], "Sn": [0.04, -0.04]}, "with_spin_orbit": {"sizes_of_spin_moments_μB": {"Mn": {"from": 3.82, "to": 4.05}}}, "without_it_on_the_same_k_points": {"sizes_of_spin_moments_μB": {"Mn": {"from": 3.83, "to": 4.05}}}, "list_of_orders": [{"order": "the ground state's order (spins opposed in all of the Mn3–Mn3 pairs at 2.67 Å, all of the Mn2–Mn3 pairs at 2.70 Å and all of the Mn1–Mn2 pairs at 2.87 Å)", "energy_meV_per_magnetic_atom": -141}, {"order": "spins opposed in all of the Mn3–Mn3 pairs at 2.67 Å, all of the Mn2–Mn3 pairs at 2.70 Å and half of the Mn1–Mn2 pairs at 2.87 Å", "energy_meV_per_magnetic_atom": -124}, {"order": "spins opposed in none of the Mn3–Mn3 pairs at 2.67 Å, none of the Mn2–Mn3 pairs at 2.70 Å and all of the Mn1–Mn2 pairs at 2.87 Å", "energy_meV_per_magnetic_atom": -86}, {"order": "parallel spins", "energy_meV_per_magnetic_atom": 0}]}, "ground_state": {"method": "r²SCAN", "program": "dft", "energy_above_hull_meV_per_atom": 0}, "notes_on_the_results": {"notes": ["By their coarse meshes of k-points, the list's energies can be several meV off.", "Spins are opposed in all of the Mn3–Mn3 pairs at 2.67 Å and in all of the Mn2–Mn3 pairs at 2.70 Å. The spins form alternating (010) layers, 1.8 to 2.0 Å apart.", "This is the lowest state found from 42 collinear starts. The list's distances and energies, per Mn, are from rougher runs with fewer k-points, on one structure close to the final one. With the two compared states relaxed and with the full k-points, this state lies 44 meV per Mn below the state that parallel spins led to. Some spins of a parallel start turned over by themselves, so there is no relaxed parallel state to compare with. The list leaves out further states, from −70 up."]}}